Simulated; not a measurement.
{"formula": "InSn2Se3", "space_group": "Immm", "property": "Bader charges", "method": {"name": "r²SCAN+rVV10, with Bader's analysis of the density", "program": "our DFT code", "known_error": "In our tests on over 100 crystals, our DFT code's and VASP's mean charges of an element differed by 0.01 e in the median, and by about 0.3 e at most, in perchlorates, where our DFT code's match a calculation with all the electrons."}, "notes": ["A Bader charge is not an oxidation state: in a salt it's usually smaller, and in an alloy it also counts how the atoms share the space.", "Our own script averages the atoms' charges, and gives any maximum of the density on a bond between two like atoms of a non-metal or metalloid to those atoms.", "Electrons between the atoms, as in an electride, count as an atom's unless the density has a maximum there.", "The values leave out spin–orbit coupling."], "structure": {"cell": {"a": 4.202, "b": 5.906, "c": 12.655}, "sites": [["In", "2a", 0, 0, 0], ["Sn", "4i", 0, 0, 0.3319], ["Se", "2d", 0.5, 0, 0.5], ["Se", "4j", 0.5, 0, 0.1651]], "relaxed_in": "r²SCAN+rVV10", "starting_structure": "a calculated one from the Alexandria database"}, "values": {"mean_charges_e": {"In": 0.86, "Sn": 0.92, "Se": -0.9}, "mean_basin_volumes_Å3": {"In": 21.8, "Sn": 23.1, "Se": 29.7}}, "ground_state": {"method": "r²SCAN+rVV10", "program": "our DFT code", "energy_above_hull_meV_per_atom": 76, "magnetic_order": "none"}, "run_times": {"this_property": ["Our DFT code, r²SCAN+rVV10 single point with Bader charges (6 atoms, 560 k-points): 24 s on 4 vCPUs (AMD EPYC)."]}}